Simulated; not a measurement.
{"formula": "Lu2In", "space_group": "P6_3/mmc", "property": "magnetic ground state among collinear orders", "method": {"name": "r²SCAN", "program": "dft", "known_error": "On metals with no moment on V to Ni or in an f shell in our tests, it told rightly whether a magnet has a net moment or is an antiferromagnet in 4 of 7, gave moments to 7 of 18 that have no magnetic order, and made weak magnets' moments several times too large. Its competing phases and elements may have used one too. Put on one zero, their energies agreed within 0.13 meV per atom in nine of ten, but about one magnetic run in fifty ended in another state."}, "notes": ["The moments are spins alone, and a site's is that within a sphere whose radius is about 0.4 of its atom's shortest bond.", "A label such as Lu1 counts that element's sites, in the structure's order.", "The polarisation is averaged over about 0.1 eV."], "caution": "Some of these results are doubtful; see the notes after them.", "structure": {"cell": {"a": 5.237, "c": 6.556}, "sites": [["Lu", "2a", 0, 0, 0], ["Lu", "2c", "1/3", "2/3", 0.25], ["In", "2d", "1/3", "2/3", 0.75]], "relaxed_in": "r²SCAN", "starting_structure": "a calculated one from the Materials Project"}, "values": {"magnetic_order": "ferromagnetic", "kind_of_order_is_decided_in_this_method": false, "net_moment_μB_per_formula_unit": 0.4, "magnetisation_T": 0.06, "site_moments_μB": {"Lu1": 0.13, "Lu2": 0.08}, "spin_polarisation_at_fermi_level_percent": 36, "list_of_orders": [{"order": "parallel spins", "energy_meV_per_magnetic_atom": 0}, {"order": "no moments", "energy_meV_per_magnetic_atom": 0.7}]}, "ground_state": {"method": "r²SCAN", "program": "dft", "energy_above_hull_meV_per_atom": 0}, "notes_on_the_results": {"notes": ["By their coarse meshes of k-points, the list's energies can be several meV off.", "The magnetic order is undecided, since the lowest states are too close to rank with confidence. One of them has no moments, and the values are for another. DFT often gives a metal weak moments that the real one lacks, so this one's may not be real.", "This is the lowest state found from seven collinear starts. The list's distances and energies, per Lu, are from rougher runs with fewer k-points, on the structure relaxed from parallel spins. With the full k-points, and relaxed only where that promised a gain, the best other state lies 1.1 meV per Lu higher."]}}